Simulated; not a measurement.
{"formula": "Cs5K3Cl8", "space_group": "R-3m", "property": "effective masses", "method": {"name": "r²SCAN+rVV10 without spin–orbit coupling or phonons, as the bare bands' conductivity masses, averaged over each edge's carriers at 300 K", "program": "The DFT code and BoltzTraP2 26.3.1", "known_error": "In our tests against HSE06 with spin–orbit coupling, r²SCAN's mean masses were 8% off for the electrons of 12 semiconductors and 13% off for the holes of nine, which were mostly too light."}, "notes": ["A carrier's mass is the harmonic mean over directions.", "The distance to the next band is the least at one k-point, among the states within 0.1 eV of the edge.", "Spin–orbit coupling splits a degenerate valence top, and can make the holes' density-of-states mass lighter.", "The remaining notes are on the crystal's structure and ground state.", "The gap of a halide in r²SCAN+rVV10 is typically 25 to 35% too narrow, by our tests."], "caution": "Some of these results are doubtful; see the notes after them.", "structure": {"cell": {"a": 9.399, "c": 23.323}, "sites": [["Cs", "3a", 0, 0, 0], ["Cs", "3b", 0, 0, 0.5], ["Cs", "9d", 0.5, 0, 0.5], ["K", "9e", 0.5, 0, 0], ["Cl", "6c", 0, 0, 0.259], ["Cl", "18h", 0.1597, 0.8403, 0.5902]], "relaxed_in": "r²SCAN+rVV10", "starting_structure": "a calculated one from the Alexandria database"}, "values": {"electron_mass_mₑ": 0.45, "electron_masses_by_direction_mₑ": {"in the ab plane": 0.44, "along c": 0.46}, "electron_density_of_states_mass_mₑ": 0.44, "effective_density_of_conduction_states_at_300_K_per_cm3": 7.3e+18, "conduction_bottom_at": "Γ", "distance_to_the_next_conduction_band_eV": 0.31, "hole_mass_mₑ": 2.2, "hole_masses_by_direction_mₑ": {"in the ab plane": 2.2, "along c": 2.1}, "hole_density_of_states_mass_mₑ": 14, "effective_density_of_valence_states_at_300_K_per_cm3": 1.3e+21, "valence_top_at": "Γ", "distance_to_the_next_valence_band_eV": 0.0}, "ground_state": {"method": "r²SCAN+rVV10", "program": "dft", "energy_above_hull_meV_per_atom": 43, "magnetic_order": "none"}, "notes_on_the_results": {"notes": ["Two bands meet at the valence top, to within 5 meV.", "A check of the slopes at some points suggests that the interpolation makes the holes about 9% too heavy."]}, "run_times": {"this_property": ["r²SCAN+rVV10 single point with band energies, 6 runs (16 atoms, 16 k-points): from 5 s (bands at 16 k-points) to 51 s (bands at 320 k-points) on 16 vCPUs (Intel Xeon), summing to 2.4 min.", "r²SCAN+rVV10 single point with band energies (16 atoms, 16 k-points, bands at 1 k-point): 11 s on 4 vCPUs (Intel Xeon).", "BoltzTraP2, band interpolation and Boltzmann transport (16 atoms, 19 bands, 375 irreducible k-points): 10 s on 4 vCPUs (AMD EPYC).", "Together these used 40 vCPU-minutes."]}}